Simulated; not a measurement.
{"formula": "SiAsTe3", "space_group": "R-3", "property": "doping limits", "method": {"name": "r²SCAN+rVV10 supercells of the charged native defects, at one k-point, corrected for their size, and set against HSE06's band edges", "program": "VASP 6.6.1, with our DFT code for the band edges and the permittivity, and pydefect 0.10.1 for the correction", "known_error": "Where two crystals' limits differed by 0.75 eV or more, the one with the lower value had reached the higher measured carrier density in 26 of 26 p-type pairs, mostly against three oxides, and 36 of 47 n-type ones, and in wide gaps the limits can be too hopeful by 0.7 eV or more."}, "notes": ["A limit is the Fermi level at which the first of these native defects costs nothing, and says nothing of whether a dopant dissolves or is shallow.", "The remaining notes are on the crystal's structure and ground state.", "Without spin–orbit coupling, a narrow gap in r²SCAN+rVV10 of a compound of Sb, Te, Hg or Tl can be too wide as well as too narrow.", "With spin–orbit coupling a gap in r²SCAN+rVV10 is usually too narrow, so it needn't be nearer the real one than the gap without."], "caution": "Some of these results are doubtful; see the notes after them.", "values": {"host_band_gap_eV": 1.03, "p_type_limit_above_valence_band_eV": -0.17, "n_type_limit_below_conduction_band_eV": null, "growth_for_these_limits": "the only one that competing phases leave"}, "structure": {"cell": {"a": 6.964, "c": 21.235}, "sites": [["Si", "6c", 0, 0, 0.0537], ["As", "6c", 0, 0, 0.3317], ["Te", "18f", 0.0026, 0.3488, 0.9127]], "relaxed_in": "r²SCAN+rVV10", "starting_structure": "a guess, made by putting other elements into another crystal's structure, and relaxing or resizing it with learned potentials"}, "ground_state": {"method": "r²SCAN+rVV10", "program": "our DFT code", "energy_above_hull_meV_per_atom": 2, "magnetic_order": "none"}, "notes_on_the_results": {"notes": ["The limits are from vacancies of Si, As and Te; interstitial Si, As and Te; the antisites Si on As, Si on Te, As on Si, As on Te, Te on Si and Te on As. Net charges are in brackets, with any spin. The elements' usual charges are no guide here, so each is taken with its electrons paired at growing charges of both signs, up to one that is too great for it, and beyond 4 only as far as its ions' full charges lead. Unpaired electrons are tried where one of those states has a level for them. A listed state needn't be the defect's stable one anywhere in the gap, and at a high charge may include carriers that the host traps beside it. A defect that rebuilds its bonds in a way that wasn't calculated may cost less, which would make a limit too hopeful. The supercell has 50 atoms, and its images lie 10.7 Å apart. There, at one mean-value k-point, away from Γ, VASP relaxed 178 defect structures with PBEsol, and then, with r²SCAN+rVV10, each defect's best at each charge that it held. A relaxation stops, often at its first step in the second functional, once it is predicted to gain under 4 meV more in the first or 8 meV in the second, and that gain is counted. One that runs out of steps may have up to 50 meV left. The size correction (after Kumagai and Oba) uses a static permittivity of 12 to 66 by axis.", "Aligned by the mean electrostatic potential, HSE06's valence-band top lies 0.15 eV below r²SCAN+rVV10's, and its conduction-band bottom 0.11 eV above r²SCAN+rVV10's, whose gap is 0.77 eV with the supercell's settings. These values leave out spin–orbit coupling, which narrows the ground state's gap by 0.11 eV. The chemical potentials are bounded by the crystal's competing phases, calculated in our DFT code with r²SCAN+rVV10 at 0 K. Any lower form of its own formula is ignored. These energies put the crystal 2 meV per atom above its competing phases of other formulas, which is within the functional's error, so it is taken as level with them, which narrows the chemical potentials' range or fixes them.", "p-type limit: −0.17 eV, counted from the valence-band top into the gap, and so inside the band. Only with the Fermi level there would Te on As (+) cost nothing. By HSE06's edges that is too near the edge to tell whether p-type doping is hindered. This is with chemical potentials, counted from the elements at 0 K, of −0.25 eV for Si, −0.03 eV for As and 0.00 eV for Te, in equilibrium with elemental Te, solid SiAs₂ from the Materials Project and solid SiTe₂ (structure by analogy). The limit depends on how stable solid SiTe₂ really is, for which only a predicted structure was used.", "In that growth, with the Fermi level at the valence-band top, the formation energies, in the order in which the donors would pin it, are 0.17 eV for Te on As (+), 0.62 eV for interstitial As (3+), 1.26 eV for interstitial Te (4+), 1.57 eV for interstitial Si (4+), 1.22 eV for interstitial Si (3+, spin 1/2), 0.41 eV for As on Si (+), 2.36 eV for interstitial As (5+), 2.01 eV for interstitial As (4+, spin 1/2), 1.59 eV for interstitial Te (3+, spin 1/2), 1.09 eV for interstitial Si (2+), 0.68 eV for Si on As (+), 1.41 eV for the Te vacancy (2+), 1.43 eV for interstitial As (2+, spin 1/2), 1.48 eV for Te on Si (2+), 1.93 eV for interstitial Te (2+), 1.74 eV for interstitial As (+) and 2.58 eV for interstitial Te (+, spin 1/2). Where a defect costs more at a greater charge, by these energies it never takes that charge with the Fermi level in the gap. Te on As (+) has 6 Te at 3.03 to 3.09 Å, where As had 6 Te at 2.90 to 2.97 Å.", "n-type limit: not settled, since the whole cell rearranged around the As vacancy (5−), which might pin first. The structures that did settle put it at 0.66 eV or more, counted from the conduction-band bottom into the gap. With the Fermi level at that value, the Si vacancy (2−) costs nothing. This is in the same growth. The limit depends on how stable solid SiTe₂ really is, for which only a predicted structure was used.", "In that growth, with the Fermi level at the conduction-band bottom, the formation energies, in the order in which the acceptors would pin it, are −1.31 eV for the Si vacancy (2−), −1.66 eV for the Si vacancy (3−, spin 1/2), −1.64 eV for the As vacancy (3−), −0.50 eV for As on Te (−), −1.92 eV for the Si vacancy (4−), −0.47 eV for Te on As (3−), −0.45 eV for the Te vacancy (4−), −0.11 eV for As on Si (−), −0.43 eV for the Te vacancy (5−, spin 1/2), −0.30 eV for Te on As (5−), −0.20 eV for Te on As (4−, spin 1/2), −0.32 eV for Te on As (8−, spin 1/2), −0.01 eV for Si on As (−), 0.06 eV for Si on Te (4−), 0.04 eV for Te on As (2−, spin 1/2), 0.24 eV for Te on As (6−, spin 1/2), 0.36 eV for Si on Te (5−, spin 1/2), 0.23 eV for Te on Si (3−, spin 1/2), 0.33 eV for interstitial Si (4−), 0.25 eV for As on Si (3−), 0.64 eV for Te on As (7−), 0.38 eV for As on Si (4−, spin 1/2), 0.41 eV for Te on Si (4−), 0.58 eV for interstitial Si (5−, spin 1/2), 0.25 eV for Si on Te (2−), 0.48 eV for Si on Te (3−, spin 1/2), 0.51 eV for the Te vacancy (3−, spin 1/2), 0.48 eV for Te on Si (2−), 0.54 eV for the Te vacancy (2−), 0.76 eV for interstitial Si (2−), 1.18 eV for interstitial Si (3−, spin 1/2), 2.07 eV for interstitial Te (5−, spin 1/2), 1.68 eV for interstitial As (4−, spin 1/2), 1.78 eV for interstitial Te (4−, spin 1), 0.57 eV for Te on As (−), 1.83 eV for interstitial As (3−), 1.26 eV for As on Si (2−, spin 3/2), 1.89 eV for interstitial Te (3−, spin 1/2), 2.09 eV for interstitial Te (2−), 1.09 eV for interstitial As (−), 2.19 eV for interstitial As (2−, spin 1/2) and 1.69 eV for interstitial Si (−, spin 1/2). Where a defect costs more at a greater charge, by these energies it never takes that charge with the Fermi level in the gap. For a lower form of interstitial Te (4−, spin 1), As on Te (3−), Te on Si (6−), a lower form of Te on As (5−) and a lower form of Te on As (7−) there is only a rough estimate from PBEsol, by which each would pin the Fermi level later. Around the Si vacancy (2−), one Si atom nearby moves 1.1 Å, to lie between two empty sites, and then has 6 Te at 2.74 Å.", "The Si vacancy (2+), the Si vacancy (+), the As vacancy (+), the Te vacancy (4+), the Te vacancy (3+), Si on As (3+), Si on As (2+), Si on Te (2+), Si on Te (+), As on Si (3+), As on Si (2+), As on Te (+), Te on Si (4+), Te on Si (+), Te on Si (3+), Te on As (3+), Te on As (2+) and the As vacancy (−) are left out, since each doesn't hold that charge here, and takes electrons from the valence band or from distant atoms. Si on As (3−) and Si on As (2−) are left out, since each doesn't hold that charge here, and gives electrons to the conduction band or to distant atoms. Whether a defect holds a charge was tested only in PBEsol or r²SCAN, so a state that is left out might be held with the Fermi level between r²SCAN's band edge and HSE06's. The p-type limit lies beyond r²SCAN's own band edge, so such a state could pin the Fermi level sooner. A hole or an electron in a wide orbital that is made of a band's own states is taken to move with that band's edge from r²SCAN to HSE06. The formation energies above include that change, which is 0.30 eV for interstitial Si (4+), 0.15 eV for interstitial Si (3+, spin 1/2), 0.30 eV for interstitial As (5+), 0.11 eV for interstitial As (2+, spin 1/2), 0.15 eV for interstitial As (4+, spin 1/2), 0.30 eV for Si on As (+), 0.30 eV for Te on Si (2+), 0.15 eV for interstitial Si (−, spin 1/2), 0.15 eV for interstitial Si (3−, spin 1/2), 0.11 eV for interstitial Te (4−, spin 1), 0.11 eV for Si on Te (5−, spin 1/2), 0.26 eV for As on Si (2−, spin 3/2), 0.11 eV for As on Si (4−, spin 1/2) and 0.11 eV for Te on As (4−, spin 1/2)."]}, "run_times": {"this_property": ["Our DFT code, r²SCAN single point, 2 runs (10 atoms): 8 s (50 k-points) and 16 s (162 k-points) on 4 vCPUs (AMD EPYC).", "Our DFT code, r²SCAN single point with band energies, 2 runs (10 atoms, 98 k-points): 9 s (bands at 89 k-points) and 10 s (bands at 67 k-points) on 16 vCPUs (AMD EPYC).", "Our DFT code, r²SCAN single point with band energies, 3 runs (10 atoms): from 6 s (81 k-points, bands at 4 k-points) to 18 s (98 k-points, bands at 45 k-points) on 4 vCPUs (AMD EPYC), summing to 37 s.", "Our DFT code, HSE06 single point with band energies (10 atoms, 4×4×4 k-mesh, bands at 2 k-points): 3.4 min on 16 vCPUs (Intel Xeon).", "Our DFT code, r²SCAN DFPT Γ-point phonons, permittivity and Born charges with their ground state (10 atoms, 98 k-points, further k-points of its own for the field's response): 1.9 min on 16 vCPUs (AMD EPYC).", "pydefect, finite-size charge corrections, 241 runs: 2 to 5 s each on 4 vCPUs, summing to 12 min.", "Its runs, timed or not, include those on the perfect crystal, and any on an element, but not those behind its hull of competing phases."]}}